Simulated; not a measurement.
{"material": "amorphous As₁₁Sb₁₀Se₇₉", "nominal_atomic_percent": {"As": 11.0, "Sb": 10.0, "Se": 79.0}, "how_its_cells_were_made": "A learned potential (a NEP) cooled 6 melts of about 100 atoms (starting temperature 1200 K) at 0.7 K/ps, under 0.3 GPa, and another, PET-MAD, annealed them. VASP, in r²SCAN+rVV10 without spin, then relaxed each glass's atoms and volume at 0 K. The melts were cooled under a load, which was chosen to bring six trial glasses near their measured densities. So fast a quench leaves more disorder than a real glass has, and the composition may really crystallise or unmix.", "cell": "Number 3 of 5. One cell's values scatter about the glass's.", "atoms_in_the_cell": {"As": 10, "Sb": 10, "Se": 77}, "structure": {"method": "A learned potential's quench, last relaxed in r²SCAN+rVV10 by our DFT code.", "cubic_cell_side_angstrom": 14.332, "positions_angstrom": {"As": [[4.71, 1.06, 11.78], [4.4, 7.33, 11.84], [12.04, 7.73, 2.18], [0.5, 10.77, 2.21], [1.82, 13.54, 0.12], [9.45, 10.2, 0.85], [10.18, 3.72, 7.37], [4.76, 3.51, 8.31], [6.95, 11.35, 3.35], [5.38, 3.22, 3.54]], "Sb": [[1.41, 5.5, 0.78], [2.97, 10.4, 12.6], [9.43, 12.62, 6.29], [2.63, 0.71, 8.75], [12.78, 2.78, 12.43], [13.2, 6.81, 5.77], [11.77, 6.52, 13.27], [4.41, 14.29, 4.17], [1.06, 6.44, 8.58], [11.56, 1.42, 4.78]], "Se": [[2.51, 3.36, 9.16], [5.29, 4.26, 10.52], [4.51, 5.48, 6.94], [10.1, 1.49, 2.61], [6.33, 10.94, 7.81], [2.11, 11.83, 8.82], [11.3, 12.59, 13.27], [9.14, 8.5, 13.42], [0.42, 3.11, 1.25], [2.52, 0.23, 11.44], [5.01, 8.02, 3.21], [11.29, 10.99, 3.71], [0.81, 5.19, 6.33], [11.81, 8.77, 10.54], [4.05, 12.47, 0.03], [9.08, 12.2, 13.92], [3.88, 1.67, 2.29], [7.98, 6.1, 3.11], [2.76, 1.7, 5.7], [2.04, 7.98, 12.13], [9.08, 1.63, 13.21], [0.63, 1.43, 4.74], [6.81, 12.96, 6.69], [3.0, 5.03, 2.84], [13.87, 5.13, 12.33], [5.63, 9.49, 6.16], [6.19, 1.57, 5.16], [7.94, 6.77, 10.88], [9.25, 12.33, 3.33], [8.02, 4.76, 6.8], [7.99, 4.13, 4.59], [13.81, 9.9, 11.1], [12.97, 8.55, 0.09], [4.79, 6.18, 13.93], [13.62, 2.61, 8.41], [12.01, 1.26, 1.26], [0.63, 11.82, 13.3], [7.83, 8.82, 5.14], [14.14, 8.5, 7.51], [7.69, 1.15, 9.72], [6.67, 13.5, 2.48], [10.28, 3.59, 12.66], [11.89, 2.44, 9.96], [0.56, 10.14, 4.57], [5.47, 14.21, 13.76], [7.63, 4.45, 10.56], [7.13, 9.94, 1.35], [10.33, 7.47, 8.11], [14.22, 3.32, 3.56], [8.02, 7.69, 8.75], [9.32, 9.85, 6.51], [14.16, 7.38, 3.32], [3.61, 7.13, 8.3], [10.07, 12.17, 8.88], [1.09, 12.18, 5.67], [3.18, 6.89, 4.2], [2.46, 9.55, 1.28], [1.41, 12.97, 2.47], [3.88, 11.0, 10.21], [9.73, 0.9, 6.55], [5.82, 14.11, 10.02], [12.35, 11.79, 8.33], [4.04, 10.14, 2.93], [3.23, 4.5, 13.5], [12.08, 12.52, 5.24], [9.89, 9.7, 11.53], [11.03, 5.41, 8.95], [8.33, 4.67, 1.34], [0.08, 0.39, 8.41], [11.57, 5.52, 1.33], [9.27, 0.34, 11.27], [11.38, 4.05, 5.35], [5.43, 9.39, 12.57], [6.45, 3.11, 1.39], [3.17, 11.69, 6.65], [13.38, 12.15, 10.4], [12.4, 13.31, 0.9]]}}, "density": {"method": "The volume that VASP's r²SCAN+rVV10 gave after the learned potential's quench.", "known_error": "It was about 4% under the measured density in 32 chalcogenide glasses and films.", "g_per_cm3": 4.54}, "thermal_conductivity": {"method": "Calculated by the harmonic theory of Allen and Feldman, in r²SCAN+rVV10 without spin, by our plane-wave PAW DFT code. That relaxed the cell's atoms again at its volume, to 0.003 eV/Å, and found its force constants by perturbation theory, at 300 eV and Γ. They were interpolated to 4×4×4 wavevectors. The long-ranged forces of the Born charges are left out in this cell, where the filled and empty levels at that k-point, which may be a defect's, lie within 0.5 eV, and the levels there are smeared by 0.05 eV. A mode's diffusivity sums its couplings to the others by the heat flux, and we gave that sum's delta function a Gaussian's standard deviation of 0.35 meV, which is four spacings of the lower half of the modes. The modes have Bose–Einstein statistics, and the structure is frozen at every temperature. Anharmonicity, the long free paths of sound waves, any electrons' heat and a film's interfaces are left out.", "known_error": "It usually reads low, and it failed its check on changes. For about 35 chalcogenide glasses and films at room temperature, it gave a median of about 0.75 of the measured value, and 0.6 to 1.15 for eight in ten. Most bulk selenides read about 0.7, as did Ge₂Sb₂Te₅, the best-measured film, while one laboratory's films and two Te-rich glasses mostly read high. It followed the changes among bulk Ge–Ga–Se glasses, but among like tellurides it did worse than assuming none. Other temperatures are unchecked, and many such glasses soften or crystallise below 600 K.", "cautions": ["Some of these results are doubtful; see the notes after them."], "at_300_k_w_per_m_k": 0.142, "along_x_y_and_z_at_300_k_w_per_m_k": [0.139, 0.146, 0.142], "by_temperature_w_per_m_k": {"100 K": 0.133, "150 K": 0.139, "200 K": 0.141, "250 K": 0.142, "300 K": 0.142, "400 K": 0.143, "500 K": 0.143, "600 K": 0.143}, "notes_on_the_results": {"cautions": ["In this cell, some interpolated modes away from Γ are imaginary, and are left out."]}}, "notes_on_the_results": {"remarks": ["One melt gave no relaxation. The relaxation stalled."]}, "run_times": ["r²SCAN+rVV10 relaxation, perturbation theory and Allen–Feldman sums in our DFT code (97 atoms): 915 s on 16 vCPUs (AMD EPYC)."]}